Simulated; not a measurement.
{"formula": "K2AsBr5", "space_group": "I4mm", "property": "relaxed structure and formation energy", "method": {"name": "r²SCAN+rVV10", "program": "dft"}, "notes": ["A learned potential took the relaxation's first steps, and DFT finished it. No distortion of lower symmetry was looked for, except any that an order of spins or orbitals brings, so the crystal may be unstable against one.", "The hull is built from a list of measured and predicted phases of these elements, in the same method. Most of those were relaxed by a learned potential and then loosely by DFT, which in a few left the potential's cell as it was.", "A label such as Br1 counts that element's sites, in the structure's order.", "The formation energy is relative to bcc K, grey As and solid Br₂.", "Our list of phases has no other structure of this formula, so none was compared.", "The gap of a halide in r²SCAN+rVV10 is typically 25 to 35% too narrow, by our tests."], "structure": {"cell": {"a": 7.727, "c": 8.963}, "sites": [["K", "4b", 0, 0.5, 0], ["As", "2a", 0, 0, 0.2444], ["Br", "2a", 0, 0, 0.9842], ["Br", "8c", 0.2425, 0.2425, 0.2503]], "relaxed_in": "r²SCAN+rVV10", "before_relaxation": {"source": "a calculated one from the Alexandria database", "space_group": "I4mm", "cell": {"a": 7.965, "c": 9.298}, "sites": [["K", "4b", 0, 0.5, 0], ["As", "2a", 0, 0, 0.2374], ["Br", "2a", 0, 0, 0.982], ["Br", "8c", 0.2369, 0.2369, 0.2528]]}}, "values": {"formation_energy_eV_per_atom": -1.209, "energy_above_hull_meV_per_atom": 35, "cohesive_energy_eV_per_atom": 2.75, "band_gap_eV": 2.75, "gap_is_direct": false, "least_direct_gap_eV": 3.0, "density_g_per_cm3": 3.43, "volume_Å3_per_atom": 33.45, "magnetic_order": "none", "dimensions_of_bonding": 3, "is_polar": true, "nearest_neighbours_Å": {"As–Br": 2.33, "K–Br": 3.53}, "neighbours": {"K": "10 Br (4 at 3.53, 4 at 3.54 and 2 at 3.87 Å)", "As": "5 Br (1 at 2.33 and 4 at 2.65 Å) [AsBr₅ square pyramid]", "Br1": "1 As at 2.33 Å and 4 K at 3.87 Å", "Br2": "1 As at 2.65 Å and 4 K (2 at 3.53 and 2 at 3.54 Å)"}, "lowest_mixture_of_other_formulas": [{"formula": "K3As2Br9", "space_group": "P6_3/m", "share_of_atoms": 0.875, "formation_energy_eV_per_atom": -1.139, "structure_is_by_analogy": true}, {"formula": "KBr", "space_group": "Fm-3m", "share_of_atoms": 0.125, "formation_energy_eV_per_atom": -1.979, "structure_is_from": "the Materials Project"}], "energy_above_that_mixture_meV_per_atom": 35}, "notes_on_the_results": {"notes": ["The relaxed crystal is itself among the listed phases, one from Alexandria.", "No moments survive from a start with parallel spins.", "The band gap is indirect, from the zone-boundary point k = (0.5, 0.5, 0) to the zone-boundary point k = (0.5, 0, 0.5). The least direct gap lies at the zone-boundary point k = (0.5, 0, 0.5). Here k is in the reciprocal axes of the conventional cell."], "on_the_method": {"known_error": "On compounds with a large volume per atom in our tests, it missed measured formation enthalpies by 0.06 eV per atom and volumes by 1.7% on average. Its competing phases and elements may have used any of our builds. Put on one zero, their energies agreed within 0.13 meV per atom in nine of ten, but about one magnetic run in fifty ended in another state."}}, "run_times": {"relaxation_and_ground_state": ["The learned potential PET-MAD, first guess at the structure, which DFT may not use (8 atoms): 9 s on 4 vCPUs (Intel Xeon).", "r²SCAN+rVV10 single point, 2 runs (8 atoms): 6 s (192 k-points) and 8 s (32 k-points, spin-polarised) on 4 vCPUs (AMD EPYC).", "r²SCAN+rVV10 relaxation (8 atoms, 32 k-points, 7 steps): 15 s on 4 vCPUs (Intel Xeon).", "r²SCAN+rVV10 single point with band energies, 2 runs (8 atoms, 45 k-points): 5 s (bands at 20 k-points) and 13 s (bands at 38 k-points) on 4 vCPUs.", "Together these used 3.7 vCPU-minutes."]}}